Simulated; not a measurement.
{"formula": "InBr", "space_group": "Cmcm", "property": "an insulator's onset of absorption, refractive index and limiting solar efficiency", "method": {"name": "an absorption spectrum, starting from the crystal as relaxed in r²SCAN+rVV10", "program": "dft", "settings": {"gap": "G0W0", "wavelength": 589, "thickness": 500}, "run_in": "r²SCAN+rVV10", "by_quantity": ["optical gap: r²SCAN+rVV10 with independent particles and G₀W₀'s gap, where absorption reaches 1 per μm; by direct transitions alone, 0.43 eV above the indirect gap", "band gap: G₀W₀ from r²SCAN", "birefringence: r²SCAN+rVV10 with independent particles and G₀W₀'s gap, at 589 nm; in size", "birefringence: r²SCAN+rVV10 with independent particles and G₀W₀'s gap, at long wavelengths; in size", "electronic permittivity: r²SCAN+rVV10 with independent particles and G₀W₀'s gap; a mean over directions", "refractive index: r²SCAN+rVV10 with independent particles and G₀W₀'s gap, at 589 nm; a mean over directions", "refractive index: r²SCAN+rVV10 with independent particles and G₀W₀'s gap, at long wavelengths; a mean over directions"], "in_general": "Direct transitions are summed as independent particles, usually on r²SCAN's bands, and all are moved by one shift, to the chosen method's least direct gap. Excitons, local fields, phonons and spin–orbit coupling are left out. Abbe numbers are typically a quarter too high, and absorption near the edge is often only half the measured. The DFT code gives the shifted dielectric function and the gap's transitions, from few k-points, since it interpolates by k·p theory. Our own scripts work out the absorption, indices, Kane energy and a film's limiting efficiency under NREL's ASTM G173 spectrum.", "caveats": ["A shift to G₀W₀'s gap, with no excitons to draw the absorption back down, tends to make the index and its dispersion too low, most where the gap is wide."]}, "notes": ["A shift to G₀W₀'s gap, with no excitons to draw the absorption back down, tends to make the index and its dispersion too low, most where the gap is wide. Our tests of the index and the Abbe number were with HSE06's gap."], "values": {"photon_energy_at_which_absorption_reaches_1_per_μm_in_eV": "2.28 (by direct transitions alone, 0.43 eV above the indirect gap)", "height_of_the_onset_of_absorption_above_the_band_gap_in_eV": 0.43, "Kane_energy_of_the_transition_across_the_least_direct_gap_in_eV": 2.91, "spread_of_the_onset_of_absorption_between_polarisations_in_eV": 0.64, "absorption_coefficient_at_589_nm_in_per_μm": 0, "limiting_solar_efficiency_of_a_film_500_nm_thick_in_%": 12.9, "refractive_index_at_589_nm": 2.89, "refractive_index_at_589_nm_if_that_lies_below_the_direct_gap": 2.89, "long-wave_refractive_index_by_independent_particles": 2.58, "electronic_permittivity_by_independent_particles": 6.66, "birefringence_at_589_nm": 0.516, "birefringence_at_589_nm_if_that_lies_below_the_direct_gap": 0.516, "long-wave_birefringence_by_independent_particles": 0.265, "Abbe_number": null, "band_gap_by_G₀W₀_to_which_the_spectrum_is_moved_in_eV": 1.85}, "structure": {"cell": {"a": 4.515, "b": 12.204, "c": 4.516}, "sites": [["In", "4c", 0, 0.1041, 0.25], ["Br", "4c", 0, 0.3482, 0.25]], "relaxed_in": "r²SCAN+rVV10", "starting_structure": "a measured one from the Crystallography Open Database"}, "notes_on_the_results": {"notes": ["Optical spectrum by independent particles, in the DFT code with r²SCAN+rVV10, without excitons, local fields, phonons or spin–orbit coupling. Every transition is moved up by 0.84 eV, which makes the least direct gap the same as in G₀W₀ from r²SCAN, 2.26 eV. The band gap in G₀W₀ from r²SCAN is 1.85 eV, and without phonons nothing is absorbed between the two.", "The transition across r²SCAN+rVV10's least direct gap, at a point near k = (0, 0.99, 0.32), is allowed: its Kane energy 2|p|²/m is 2.91 eV, as a mean over polarisations (0.00 along a, 0.00 along b and 8.7 along c).", "Averaged over polarisations, absorption reaches 1 per μm (10⁴ cm⁻¹) at 2.28 eV, which is 0.43 eV above the band gap of 1.85 eV, and 10 per μm at 3.19 eV. At 589 nm (2.10 eV) there is none.", "Some polarisation reaches 1 per μm at 2.26 eV, and at 2.90 eV all of them do, a spread of 0.64 eV. By axis, it is first reached at 2.90 eV along a, 2.37 eV along b and 2.26 eV along c.", "Up to 9 eV, the mean ε₂ has peaks of 13 at 4.0 eV and 10 at 5.7 eV.", "With the ions held, the mean permittivity is 6.66 in the static limit, for a long-wave index of 2.58 and a birefringence of 0.265. At 589 nm the mean refractive index is 2.89 (2.63 along a, 2.88 along b and 3.14 along c), with a birefringence of 0.516. The mean index rises by 0.2635 from 656 to 486 nm, for an Abbe number of 7.2, which doesn't count, since the crystal absorbs at or near those wavelengths.", "Sunlight (AM1.5G) offers 18.4 mA/cm² above the band gap of 1.85 eV, of which a film 500 nm thick on a mirror, with no reflection at its front, absorbs 9.2 by direct transitions. With only the radiative loss of a perfect absorber with that gap, the film's efficiency would be 12.9%."]}, "run_times": {"this_calculation": ["G₀W₀@r²SCAN quasiparticle energies with their ground state, 5 runs (4 atoms): from 9 s (8 k-points, 303 bands, 100 eV screening cutoff) to 6.9 min (8 k-points, 1,222 bands, 260 eV screening cutoff) on 4 vCPUs, summing to 11 min.", "G₀W₀@r²SCAN quasiparticle energies with their ground state (4 atoms, 144 k-points, 303 bands, 100 eV screening cutoff): 2.3 min on 16 vCPUs (AMD EPYC).", "r²SCAN+rVV10 single point with band energies (4 atoms, 72 k-points, bands at 36 k-points): 4 s on 4 vCPUs (AMD EPYC).", "r²SCAN+rVV10 single point with independent-particle optics, 2 runs (4 atoms, 144 k-points): 15 s (1 k-point for the optics, 8 empty bands) and 31 s (23 empty bands) on 4 vCPUs.", "Together these used 84 vCPU-minutes."]}}